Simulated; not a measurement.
{"formula": "Mg3Zr12Zn", "space_group": "P4/mmm", "property": "electric field gradients and quadrupole couplings", "method": {"name": "r²SCAN", "program": "dft", "known_error": "In our tests on 74 crystals, 83 quadrupole couplings of various elements lay typically 10% from the measured ones, and within 25% four times in five, though small ones can be far off."}, "notes": ["The gradients are for atoms at rest. Vzz is the tensor's principal value of largest size. A coupling is the size of eQVzz/h, for the isotope's tabulated quadrupole moment Q (Stone, IAEA, INDC(NDS)-0833, 2021). A site's number counts its element's sites in the structure's order."], "caution": "Some of these results are doubtful; see the notes after them.", "structure": {"cell": {"a": 4.447, "c": 17.773}, "sites": [["Mg", "1a", 0, 0, 0], ["Mg", "2g", 0, 0, 0.2537], ["Zr", "1c", 0.5, 0.5, 0], ["Zr", "1d", 0.5, 0.5, 0.5], ["Zr", "2h", 0.5, 0.5, 0.2547], ["Zr", "4i", 0, 0.5, 0.1268], ["Zr", "4i", 0, 0.5, 0.381], ["Zn", "1b", 0, 0, 0.5]], "relaxed_in": "r²SCAN", "starting_structure": "a calculated one from the Alexandria database"}, "values": {"sites": {"Mg1": {"Vzz_1e21_V_per_m2": 0.09, "asymmetry": 0.0, "isotope": "25Mg", "quadrupole_coupling_size_MHz": 0.424, "highest_NQR_line_MHz": 0.127}, "Mg2": {"Vzz_1e21_V_per_m2": -0.01}, "Zr1": {"Vzz_1e21_V_per_m2": 2.88, "asymmetry": 0.0, "isotope": "91Zr", "quadrupole_coupling_size_MHz": 12.3, "highest_NQR_line_MHz": 3.68}, "Zr2": {"Vzz_1e21_V_per_m2": 3.56, "asymmetry": 0.0, "isotope": "91Zr", "quadrupole_coupling_size_MHz": 15.1, "highest_NQR_line_MHz": 4.54}, "Zr3": {"Vzz_1e21_V_per_m2": 2.28, "asymmetry": 0.0, "isotope": "91Zr", "quadrupole_coupling_size_MHz": 9.68, "highest_NQR_line_MHz": 2.9}, "Zr4": {"Vzz_1e21_V_per_m2": 2.55, "asymmetry": 0.12, "isotope": "91Zr", "quadrupole_coupling_size_MHz": 10.8, "highest_NQR_line_MHz": 3.24}, "Zr5": {"Vzz_1e21_V_per_m2": 3.43, "asymmetry": 0.04, "isotope": "91Zr", "quadrupole_coupling_size_MHz": 14.6, "highest_NQR_line_MHz": 4.38}, "Zn": {"Vzz_1e21_V_per_m2": -0.48, "asymmetry": 0.0, "Vzz_axis": "along c", "isotope": "67Zn", "quadrupole_coupling_size_MHz": 1.41, "highest_NQR_line_MHz": 0.423}}}, "ground_state": {"method": "r²SCAN", "program": "dft", "energy_above_hull_meV_per_atom": 55, "magnetic_order": "none"}, "notes_on_the_results": {"notes": ["At Mg1, Mg2, Zr1, Zr2, Zr3, Zr4 and Zr5, a coarser mesh of k-points may change the gradient by up to a quarter, or by 0.04 × 10²¹ V/m² where it is small.", "At Mg2 the asymmetry comes out as 0.00, and 25Mg's coupling and highest NQR line as 0.025 and 0.008 MHz. Only Vzz is given as a value, and it shows only that the gradient is near zero, since in a metal so small a one may be mostly the k-mesh's noise."]}, "run_times": {"this_property": ["r²SCAN single point with electric field gradients (16 atoms, 588 k-points): 17 s on 16 vCPUs (AMD EPYC).", "r²SCAN single point with electric field gradients (16 atoms, 256 k-points): 30 s on 4 vCPUs (AMD EPYC).", "Together these used 6.5 vCPU-minutes."]}}